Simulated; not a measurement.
{"material": "amorphous La₄₇Hf₃₀Al₂₃ oxide", "nominal_atomic_percent": {"Al": 8.68, "Hf": 11.32, "La": 17.74, "O": 62.26}, "how_its_cells_were_made": "The learned potential PET-MAD-S 1.6 cooled 6 melts of about 98 atoms (starting temperature 4300 to 4500 K) at 95 to 99 K/ps, with its pressure corrected to DFT's, to 45% of their starting temperature, and then to 300 K in a few ps. VASP, in r²SCAN+rVV10 without spin, then relaxed each glass's atoms and volume at 0 K. Springs kept the hot anions from pairing. So fast a quench leaves more disorder than a real glass has, and the composition may really crystallise or unmix.", "cell": "Number 6 of 6. One cell's values scatter about the glass's.", "atoms_in_the_cell": {"Al": 8, "Hf": 11, "La": 18, "O": 61}, "structure": {"method": "A learned potential's quench, last relaxed in r²SCAN+rVV10 by our DFT code.", "cubic_cell_side_angstrom": 11.119, "positions_angstrom": {"Al": [[1.89, 7.33, 7.8], [7.4, 3.33, 3.08], [7.72, 3.19, 9.43], [0.21, 10.04, 8.56], [5.42, 9.13, 9.61], [9.25, 8.23, 2.11], [6.55, 9.35, 6.38], [2.89, 9.82, 8.05]], "Hf": [[4.74, 4.74, 2.56], [1.4, 0.58, 5.55], [3.42, 11.1, 10.88], [0.89, 5.84, 2.66], [4.42, 3.35, 8.97], [8.55, 7.84, 7.84], [0.22, 10.72, 0.49], [2.29, 9.67, 3.1], [1.2, 1.7, 9.14], [5.05, 0.56, 7.1], [5.02, 0.57, 3.87]], "La": [[10.04, 2.77, 0.45], [2.17, 2.32, 2.29], [6.48, 3.44, 5.97], [5.98, 1.97, 0.75], [10.8, 6.96, 10.58], [8.99, 0.14, 3.35], [2.41, 4.06, 6.1], [7.55, 6.75, 4.56], [3.27, 6.84, 10.81], [3.79, 7.09, 4.56], [10.15, 4.74, 8.08], [5.73, 9.08, 1.63], [11.04, 7.95, 5.28], [10.29, 3.34, 4.41], [8.46, 10.37, 10.07], [9.06, 0.96, 6.94], [7.15, 5.99, 0.11], [5.34, 6.49, 7.87]], "O": [[10.31, 7.04, 7.4], [2.66, 2.62, 8.11], [1.93, 9.96, 1.18], [8.37, 3.13, 7.79], [0.09, 3.62, 6.55], [1.69, 7.7, 3.38], [7.65, 6.1, 7.19], [5.82, 2.5, 3.3], [3.46, 8.09, 8.29], [4.58, 4.4, 7.09], [3.97, 3.38, 1.37], [3.98, 5.21, 9.48], [2.9, 0.4, 3.82], [6.99, 10.99, 7.25], [4.3, 1.68, 10.23], [3.01, 10.99, 6.71], [4.14, 9.11, 3.35], [6.68, 4.36, 1.8], [6.21, 3.9, 9.99], [1.08, 9.92, 4.67], [7.98, 1.74, 10.41], [6.65, 10.92, 2.84], [5.47, 5.36, 4.39], [2.2, 6.54, 6.27], [4.74, 6.51, 1.72], [5.69, 7.81, 5.74], [5.68, 7.39, 10.15], [10.54, 0.67, 10.08], [0.43, 0.58, 7.56], [1.47, 6.09, 0.79], [1.24, 8.99, 7.51], [10.53, 0.84, 5.09], [5.47, 10.44, 5.42], [2.77, 4.99, 3.48], [4.05, 9.16, 10.94], [9.6, 9.81, 8.06], [8.08, 1.84, 5.02], [10.87, 5.76, 4.38], [7.59, 7.6, 2.03], [1.59, 2.41, 4.68], [8.58, 7.62, 9.87], [9.47, 8.77, 3.74], [6.52, 8.7, 8.15], [8.83, 4.46, 10.24], [0.18, 3.29, 9.6], [0.28, 3.86, 2.28], [5.79, 2.2, 7.96], [4.3, 0.4, 1.58], [10.29, 6.87, 1.75], [9.53, 9.75, 1.16], [1.94, 10.68, 9.35], [1.32, 6.39, 9.11], [8.56, 2.34, 2.26], [6.36, 10.2, 10.74], [1.72, 1.29, 0.05], [11.1, 9.19, 10.16], [4.72, 1.81, 5.52], [8.09, 4.44, 4.27], [4.47, 10.46, 8.76], [8.17, 8.66, 5.99], [10.95, 0.87, 1.99]]}}, "density": {"method": "The volume that VASP's r²SCAN+rVV10 gave after the learned potential's quench.", "known_error": "It was 4% from the measured density (root mean square) in 45 oxide glasses and dense films.", "g_per_cm3": 6.83}, "thermal_conductivity": {"method": "Calculated by the harmonic theory of Allen and Feldman, in r²SCAN+rVV10 without spin, by our plane-wave PAW DFT code. That relaxed the cell's atoms again at its volume, to 0.003 eV/Å, and found its force constants by perturbation theory, at 500 eV and Γ. They were interpolated to 4×4×4 wavevectors, with the long-ranged forces of the Born charges. A mode's diffusivity sums its couplings to the others by the heat flux, and we gave that sum's delta function a Gaussian's standard deviation of 1 meV, which is four spacings of the lower half of the modes. The modes have Bose–Einstein statistics, and the structure is frozen at every temperature. Anharmonicity, the long free paths of sound waves, any electrons' heat and a film's interfaces are left out.", "known_error": "It usually reads low, and it failed its check on films. For about 55 bulk oxide glasses at room temperature, it gave a median 0.8 of the measured value, and 0.65 to 1.1 for eight in ten. About a quarter of those were measured as diffusivities, which we multiplied by our own heat capacities. For 19 oxide and nitride films the median was 0.8 too, but that range was 0.5 to 1.6, and it predicted the changes between one laboratory's films no better than assuming none. In–Zn and In–Ga–Zn oxides read 0.45 to 0.75, and no oxide of Hf or Zr could be checked. Other temperatures are nearly unchecked, and the cold values can be much lower still, as Si₃N₄'s was at 100 K.", "at_300_k_w_per_m_k": 0.802, "along_x_y_and_z_at_300_k_w_per_m_k": [0.831, 0.812, 0.765], "by_temperature_w_per_m_k": {"100 K": 0.415, "150 K": 0.563, "200 K": 0.671, "250 K": 0.748, "300 K": 0.802, "400 K": 0.869, "500 K": 0.905, "600 K": 0.927}}, "dielectric_response": {"method": "Perturbation theory in r²SCAN+rVV10 by our DFT code, on a shifted 2×2×2 mesh, with the ions' part from the harmonic modes at Γ. One soft mode can dominate that part in a cell.", "known_error": "These weren't themselves checked against measurements. In 356 oxide cells both constants were a median 2% above those of a method in VASP, whose static constant erred by about 25% against measured oxides. That one was 1.6 to 1.8 times too high for five of nine films with much La or Zr, and only 0.4 to 0.6 of the four highest measured constants, those of Nb₂O₅, SrTa₂O₆, LaLuO₃ and a bismuth borate.", "electronic_dielectric_constant": 4.07, "static_dielectric_constant": 21.2, "mean_born_charges_e": {"Al": 2.85, "Hf": 4.74, "La": 4.12, "O": -2.45}}, "run_times": ["r²SCAN+rVV10 relaxation, perturbation theory with a field and Allen–Feldman sums in our DFT code (98 atoms): 721 s on 16 vCPUs (AMD EPYC)."]}